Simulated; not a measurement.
{"formula": "SrCaInSn", "space_group": "F-43m", "property": "relaxed structure and formation energy", "method": {"name": "r²SCAN", "program": "dft", "known_error": "On alloys and other crystals with few anions or none in our tests, it missed measured formation enthalpies by 0.05 eV per atom and volumes by 1.5% on average. Its competing phases and elements may have used any of our builds. Put on one zero, their energies agreed within 0.13 meV per atom in nine of ten, but about one magnetic run in fifty ended in another state."}, "notes": ["A learned potential took the relaxation's first steps, and DFT finished it. No distortion of lower symmetry was looked for, except any that an order of spins or orbitals brings, so the crystal may be unstable against one.", "The values with spin–orbit coupling rest on a further run, with no atom moved. All the others leave it out.", "The hull is built from a list of measured and predicted phases of these elements, in the same method. Most of those were relaxed by a learned potential and then loosely by DFT, which in a few left the potential's cell as it was.", "The states at the Fermi level are averaged over about 0.1 eV.", "The formation energy is relative to fcc Sr (ferromagnetic in r²SCAN, unlike the real metal; the moments lower that metal by about 8 meV per Sr atom), fcc Ca, tetragonal In and grey Sn.", "Our list of phases has no other structure of this formula, so none was compared.", "r²SCAN puts grey tin, the reference for Sn, about 0.1 eV per atom too far below white tin, the metal (against the real difference in Mehl et al., arXiv:2010.07168). So a metal's formation energy can be about 0.1 eV too high for each Sn atom, as our fit to measured intermetallics also finds, with a wide scatter. That changes its energy above the hull only where elemental Sn is a competing phase."], "values": {"formation_energy_eV_per_atom": -0.599, "energy_above_hull_meV_per_atom": 126, "cohesive_energy_eV_per_atom": 2.98, "band_gap_eV": 0.0, "states_at_fermi_level_per_eV_per_atom": 0.59, "unenhanced_sommerfeld_coefficient_mJ_per_K2_per_mol_of_atoms": 1.39, "density_g_per_cm3": 4.87, "volume_Å3_per_atom": 30.81, "magnetic_order": "none", "formation_energy_with_spin_orbit_eV_per_atom": -0.602, "band_gap_with_spin_orbit_eV": 0.0, "states_at_fermi_level_with_spin_orbit_per_eV_per_atom": 0.58, "dimensions_of_bonding": 3, "is_polar": false, "nearest_neighbours_Å": {"Ca–In": 3.42, "Sr–In": 3.42, "Sr–Sn": 3.42}, "neighbours": {"Sr": "4 In at 3.42 Å, 4 Sn at 3.42 Å and 6 Ca at 3.95 Å", "Ca": "4 In at 3.42 Å, 4 Sn at 3.42 Å and 6 Sr at 3.95 Å", "In": "4 Sr at 3.42 Å and 4 Ca at 3.42 Å", "Sn": "4 Sr at 3.42 Å and 4 Ca at 3.42 Å"}, "shortest_distances_of_other_pairs_Å": {"In–Sn": 3.95}, "lowest_mixture_of_other_formulas": [{"formula": "CaIn2", "space_group": "P6_3/mmc", "share_of_atoms": 0.375, "formation_energy_eV_per_atom": -0.594, "structure_is_from": "the Materials Project"}, {"formula": "SrCaSn", "space_group": "Pnma", "share_of_atoms": 0.375, "formation_energy_eV_per_atom": -0.808, "structure_is_from": "the Materials Project"}, {"formula": "SrSn", "space_group": "Cmcm", "share_of_atoms": 0.25, "formation_energy_eV_per_atom": -0.795, "structure_is_from": "the Materials Project"}], "energy_above_that_mixture_meV_per_atom": 126}, "structure": {"cell": {"a": 7.9}, "sites": [["Sr", "4a", 0, 0, 0], ["Ca", "4b", 0.5, 0.5, 0.5], ["In", "4c", 0.25, 0.25, 0.25], ["Sn", "4d", 0.75, 0.75, 0.75]], "relaxed_in": "r²SCAN", "before_relaxation": {"source": "a calculated one from the Alexandria database", "space_group": "F-43m", "cell": {"a": 7.928}, "sites": [["Sr", "4a", 0, 0, 0], ["Ca", "4b", 0.5, 0.5, 0.5], ["In", "4c", 0.25, 0.25, 0.25], ["Sn", "4d", 0.75, 0.75, 0.75]]}}, "notes_on_the_results": {"notes": ["No lower state came from starting with parallel or opposed spins."]}, "run_times": {"relaxation_and_ground_state": ["The learned potential PET-MAD, first guess at the structure, which DFT may not use (4 atoms): 14 s on 4 vCPUs (AMD EPYC).", "r²SCAN single point, 8 runs: from 5 s (4 atoms, 432 k-points, light settings) to 18 s (8 atoms, 216 k-points, spin-polarised, light settings) on 4 vCPUs, summing to 71 s.", "r²SCAN relaxation, 2 runs (4 atoms, 4 steps): 8 s (7×7×7 k-mesh) and 18 s (12×12×12 k-mesh) on 4 vCPUs.", "r²SCAN single point with band energies (4 atoms, 7×7×7 k-mesh, bands at 72 k-points): 12 s on 4 vCPUs (AMD EPYC).", "r²SCAN single point with density of states (4 atoms, 11×11×11 k-mesh): 22 s on 4 vCPUs (AMD EPYC).", "r²SCAN+SOC single point with density of states (4 atoms, 11×11×11 k-mesh): 14 s on 16 vCPUs (AMD EPYC).", "Together these used 13 vCPU-minutes."]}}